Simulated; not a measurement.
{"fragment": "cyclo[C(C(C)(CH3))CCC(CH2)CHCH]", "formula": "C10H7", "face": "Ru(0001)", "about": "Part of a network of reactions for the thermal atomic layer deposition of Ru on itself. The slab was cut from the crystal at rev-vdW-DF2's lattice (a = 2.711, c = 4.276 Å), and is 6.4 Å thick, with its lowest 50% of atoms held. In rev-vdW-DF2's tests of this slab with Cl, CO and an adatom, a finer k-mesh than the energies' moved an energy of adsorption by up to 0.01 eV (0.5%), a wider cell (where the site was the same) by 0.01 eV (0.6%), and more held layers by 0.07 eV (3.3%), where the percentages are of those energies' mean size.", "method": "Plane-wave PAW DFT. rev-vdW-DF2 made the structures and vibrations, from starts that learned potentials proposed, and r²SCAN+rVV10, optB88-vdW and RPBE are single points on those structures. optB88-vdW is close kin to rev-vdW-DF2, so their agreement shows little, and RPBE has no dispersion, so it binds large fragments too weakly. A star marks what is adsorbed. Each fragment is alone in its cell on a clean face, where a film that grows is crowded and rough. Energies are electronic, with no zero-point energy unless they say so. The slab is Ru100, with its lowest 50 atoms held, in a cell of 1.59 nm² by 25 Å, with a dipole correction. Its k-mesh is 2×2 shifted for structures and 3×3 shifted for energies, which are extrapolated from a Gaussian smearing of 0.2 eV. Each energy had a search for lower electronic states. rev-vdW-DF2's also tested for a magnet, and the other methods have spin only where it found one. Free molecules and solids were relaxed in rev-vdW-DF2 too, in cells and meshes of their own, and each method has one cutoff for them and the slab. Atoms count as bonded within 1.22 times the sum of their covalent radii plus 0.1 Å, and hollows of different stacking aren't told apart. Wavenumbers are with the slab held still, so by the reduced mass the stretch of a bond to one of its atoms is too low, by up to about half where that atom is much the lighter.", "search": "The learned potential PET-MAD relaxed 112 starts, which were made by docking it at random sites. It then tried 96 changes to the lowest. Another learned potential relaxed 144 more starts. DFT relaxed 4 of the proposed structures.", "known_errors": ["Against 9 binding energies of H, O and small molecules on Ru, Rh and Ir, derived from measurements, the mean absolute error was 0.33 eV (29% of the mean size) in rev-vdW-DF2, 0.49 (43%) in r²SCAN+rVV10, 0.33 (29%) in optB88-vdW and 0.29 (25%) in RPBE. In rev-vdW-DF2, all of them were too strong. RPBE's error is mostly that of NH₃ and two alkanes, which it binds too weakly or not at all. In rev-vdW-DF2, 7 differences between them of over 0.2 eV (0.61 on average) were 25% off, and 100% had the right sign. So rev-vdW-DF2 missed our pass mark (0.2 eV and 25%, with differences under 50% off and 85% right in sign). Trends between faces are barely tested. No measured case had a halogen, a precursor or a large ligand, or was on Mo or a compound.", "A random 75 early fragments were searched again, about three times as hard and from another seed. In rev-vdW-DF2 that found a state over 0.1 eV lower (3% of a mean formation energy) in 6 of them, by at most 0.8 eV. The larger ones among them had had about 50 to 65 starts on PET-MAD, where later ones have 112."], "first_starts_that_became_something_else_on_PET-MAD": {"[CH2][C]1[C][C][C]23[C]([CH3])[C]2[CH]3[CH]1*": 3, "[CH2][C]1[C][C]2[C][C]([CH3])[C]2[CH][CH]1*": 3, "[CH2][C]1[C][C]2[C][C]([CH3])[C]2[C][CH]1* + H*": 1, "[CH2][C]12[C][C][C]3([CH][CH]1)[C]([CH3])[C]23*": 1, "others": 5}, "formation_energy_eV": {"reaction": "10 CH4(g) → cyclo[C(C(C)(CH3))CCC(CH2)CHCH]* + 16.5 H2(g)", "rev-vdW-DF2": 8.91, "r²SCAN+rVV10": 10.09, "optB88-vdW": 9.04, "RPBE": 12.3, "range": "3.39 eV, 34% of their mean size (1.18 eV without RPBE)", "signs": "agree"}, "in_rev-vdW-DF2": {"bonded": "C to 3 Ru (×2); C to 1 Ru (×3); C to 2 Ru", "bonds_to_the_slab_Å": {"C1–Ru(s)": [1.99, 2.05, 2.08], "C2–Ru(s)": [2.31], "C8–Ru(s)": [2.09, 2.15], "C9–Ru(s)": [2.0, 2.4, 2.54], "C10–Ru(s)": [2.38], "C11–Ru(s)": [2.21]}, "own_bonds_Å": {"C1–C2": 1.44, "C2–C3": 1.5, "C2–C7": 1.46, "C7–C8": 1.43, "C8–C9": 1.41, "C9–C10": 1.44, "C10–C11": 1.45, "C10–C14": 1.45, "C7–C16": 1.44, "C14–C16": 1.39}, "bader_charge_e": -1.13, "bader_charges_e": {"C1": -0.48, "C2": -0.06, "C3": 0.04, "C7": -0.03, "C8": -0.26, "C9": -0.28, "C10": -0.05, "C11": -0.15, "C14": -0.02, "C16": -0.02}, "work_function_eV": {"clean": 5.29, "with_it": 4.69}, "d_band_centre_of_the_bonded_atoms_when_clean_eV": -1.46, "largest_move_of_a_slab_atom_Å": 0.21, "wavenumbers_cm-1": "78 105 130 153 197 220 244 259 315 325 382 411 430 476 504 516 565 593 634 681 687 727 764 816 911 924 947 959 999 1005 1049 1115 1208 1234 1263 1286 1329 1345 1354 1400 1417 1425 1430 1477 2919 2946 2979 3005 3065 3067 3083", "poses_and_their_eV_above_it_on_the_structures_mesh": [["C to 3 Ru (×2); C to 1 Ru (×3); C to 2 Ru", 0.0], ["C to 3 Ru (×2); C to 1 Ru (×5); C to 2 Ru", 0.08], ["C to 3 Ru; C to 1 Ru (×3); C to 2 Ru (×2)", 0.3]], "structure_Å": "C1 0.00 0.00 1.34; C2 -0.30 1.05 2.27; C3 0.68 1.64 3.24; H4 1.72 1.45 2.91; H5 0.56 2.73 3.35; H6 0.55 1.19 4.24; C7 -1.74 1.21 2.43; C8 -2.49 0.27 1.65; C9 -3.90 0.27 1.64; C10 -4.67 1.23 2.40; C11 -6.11 1.19 2.31; H12 -6.57 0.19 2.40; H13 -6.67 1.96 2.84; C14 -3.89 2.16 3.18; H15 -4.42 2.90 3.78; C16 -2.50 2.13 3.23; H17 -1.98 2.86 3.85; Ru(s) -1.48 -0.81 0.18; Ru(s) 1.33 -0.82 0.11; Ru(s) -0.08 1.63 0.05; Ru(s) -2.78 1.57 -0.04; Ru(s) -4.25 -0.85 0.01; Ru(s) -5.54 1.58 0.21"}, "run_times": ["a search for a fragment's poses with the learned potential PET-MAD (117 atoms): 979 s on 16 vCPUs (Intel Xeon).", "relaxations with a learned potential, and not DFT (117 atoms): 16 s on one shared H100.", "rev-vdW-DF2 relaxation of a slab, 5 runs (100 to 117 atoms): 82 to 456 s each on 16 vCPUs (AMD EPYC).", "rev-vdW-DF2 single point on a slab, with a search for lower electronic states, 4 runs (100 to 117 atoms): 47 to 1,413 s each on 16 vCPUs (AMD EPYC).", "r²SCAN+rVV10 single point on a slab, with a search for lower electronic states, 2 runs (100 to 117 atoms): 266 to 622 s each on 16 vCPUs (AMD EPYC).", "optB88-vdW single point on a slab, with a search for lower electronic states, 2 runs (100 to 117 atoms): 78 to 187 s each on 16 vCPUs (AMD EPYC).", "RPBE single point on a slab, with a search for lower electronic states, 2 runs (100 to 117 atoms): 54 to 150 s each on 16 vCPUs (AMD EPYC).", "rev-vdW-DF2 force constants of an adsorbate by finite differences in the DFT code, 3 runs (117 atoms): 1,267 to 1,909 s each on 16 vCPUs (AMD EPYC)."]}